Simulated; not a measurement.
{"formula": "NaScAs2O7", "space_group": "C2", "property": "effective masses", "method": {"name": "r²SCAN without spin–orbit coupling or phonons, as the bare bands' conductivity masses, averaged over each edge's carriers at 300 K", "program": "The DFT code and BoltzTraP2 26.3.1", "known_error": "We have no test on bands as narrow as its holes', whose masses depend strongly on the functional, and whose real carriers often hop as small polarons, while in our tests the electrons' masses of 12 semiconductors were 8% off HSE06's."}, "notes": ["A carrier's mass is the harmonic mean over directions.", "The distance to the next band is the least at one k-point, among the states within 0.1 eV of the edge.", "Coordinates of k are in the reciprocal axes of the conventional cell.", "The remaining notes are on the crystal's structure and ground state.", "The gap in r²SCAN is typically 20 to 30% too narrow, by our tests."], "structure": {"cell": {"a": 6.959, "b": 8.74, "c": 4.828, "beta": 101.97}, "sites": [["Na", "2a", 0, 0, 0], ["Sc", "2a", 0, 0.3851, 0], ["As", "4c", 0.2143, 0.7162, 0.414], ["O", "2b", 0, 0.7925, 0.5], ["O", "4c", 0.123, 0.2051, 0.2807], ["O", "4c", 0.1685, 0.5476, 0.2535], ["O", "4c", 0.2384, 0.3531, 0.8039]], "relaxed_in": "r²SCAN", "starting_structure": "a calculated one from the Materials Project"}, "values": {"electron_mass_mₑ": 0.57, "electron_masses_by_direction_mₑ": {"at 4° from [10−1]": 0.46, "at 17° from [101]": 0.58, "along b": 0.75}, "electron_density_of_states_mass_mₑ": 0.57, "effective_density_of_conduction_states_at_300_K_per_cm3": 1.1e+19, "conduction_bottom_at": "Γ", "distance_to_the_next_conduction_band_eV": 1.09, "hole_mass_mₑ": 4.3, "hole_masses_by_direction_mₑ": {"along b": 3.2, "at 10° from [10−1]": 4.5, "at 21° from the normal to the ab plane": 6.2}, "hole_density_of_states_mass_mₑ": 6.3, "effective_density_of_valence_states_at_300_K_per_cm3": 4e+20, "valence_top_at": "zone-boundary point k = (0, 0, 0.5)", "distance_to_the_next_valence_band_eV": 0.13}, "ground_state": {"method": "r²SCAN", "program": "dft", "energy_above_hull_meV_per_atom": 0, "magnetic_order": "none"}, "run_times": {"this_property": ["r²SCAN single point with band energies, 2 runs (11 atoms, 75 k-points): 6 s (bands at 1 k-point) and 14 s (bands at 114 k-points) on 4 vCPUs (AMD EPYC).", "r²SCAN single point with band energies, 4 runs (11 atoms, 75 k-points): from 10 s (bands at 212 k-points) to 14 s (bands at 320 k-points) on 16 vCPUs (AMD EPYC), summing to 48 s.", "BoltzTraP2, band interpolation and Boltzmann transport (11 atoms, 5 bands, 581 irreducible k-points): 10 s on 4 vCPUs (AMD EPYC).", "Together these used 15 vCPU-minutes."]}}